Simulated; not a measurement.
{"formula": "Y2MgIrO6", "space_group": "R3", "property": "a calculation that gave no result", "of": {"calculation": "magnetocrystalline anisotropy", "settings": {"functional": "r2SCAN", "self-consistent": false}}, "method": {"name": "magnetocrystalline anisotropy, for the crystal as relaxed in r²SCAN", "program": "dft"}, "notes": ["The remaining notes are on the crystal's structure and ground state.", "The ground state's two gaps alone don't show whether spin–orbit coupling has inverted the bands.", "The magnetic orders were compared without spin–orbit coupling, which is strong on Ir, and can change which is lowest.", "r²SCAN can choose the wrong magnetic order, or give one to a crystal that really has none."], "caution": "The crystal's structure or ground state is in some doubt; see the notes after the results.", "structure": {"cell": {"a": 5.491, "c": 13.673}, "sites": [["Y", "3a", 0, 0, 0], ["Y", "3a", 0, 0, 0.4973], ["Mg", "3a", 0, 0, 0.2246], ["Ir", "3a", 0, 0, 0.718], ["O", "9b", 0.0675, 0.345, 0.7938], ["O", "9b", 0.0702, 0.7181, 0.2953]], "relaxed_in": "r²SCAN", "starting_structure": "a calculated one from the Alexandria database"}, "ground_state": {"method": "r²SCAN", "program": "dft", "energy_above_hull_meV_per_atom": 95, "magnetic_order": "antiferromagnetic"}, "notes_on_the_results": {"notes": ["The anisotropy is not settled, since second variation couldn't be solved, and self-consistent runs alone aren't made for an order of so low a symmetry. The finest k-mesh has 75 points, with a smearing of 0.05 eV.", "The remaining notes are on the crystal's structure and ground state.", "Another structure of this formula, one built by analogy with a form of Pr₂MgIrO₆, in space group P2_1/c, lies 63 meV per atom below the crystal.", "In its magnetic order, a distortion strains the crystal by up to 1.3% and shifts atoms by up to 0.04 Å, which is averaged out in the structure that is given.", "Without a U, the gap in r²SCAN of a compound with moments on an open d shell can be several times too narrow."]}, "run_times": {"this_calculation": ["r²SCAN single point with force-theorem magnetic anisotropy, stopped by an error (20 atoms, 75 k-points, spin-polarised): 2.9 min on 16 vCPUs (Intel Xeon).", "r²SCAN single point (20 atoms, 75 k-points, spin-polarised): 83 s on 16 vCPUs (Intel Xeon).", "pymatgen, Ewald sums of magnetic dipoles: 1 s on 4 vCPUs (AMD EPYC).", "Together these used 69 vCPU-minutes."]}}